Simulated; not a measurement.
{"formula": "C7H6BNO3", "space_group": "P2_1/c", "property": "relaxed structure and formation energy", "method": {"name": "r²SCAN+rVV10", "program": "dft", "known_error": "On molecular and organic crystals with hydrogen in our tests, none with a Hubbard U, it put 14 formation energies 0.1 eV per atom below their measured enthalpies, and made volumes 5% too small, on average. Its competing phases and elements may have used any of our builds. Put on one zero, their energies agreed within 0.13 meV per atom in nine of ten, but about one magnetic run in fifty ended in another state."}, "notes": ["The hull is built from a list of measured and predicted phases of these elements, in the same method. Most of those were relaxed by a learned potential and then loosely by DFT, which in a few left the potential's cell as it was.", "The formation energy leaves out zero-point energy, which matters with so much hydrogen, and in our tests those of compounds rich in N–H bonds lay 0.06 to 0.19 eV per atom below their measured enthalpies.", "The cohesive energy is relative to free atoms, and not to free molecules.", "An organic compound can lie far above the hull and still keep, since its bonds change only over high barriers.", "The groups are judged by their atoms' distances, and leave out bonds to metals.", "A label such as C1 counts that element's sites, in the structure's order.", "The formation energy is relative to graphite, H₂ molecules, α-rhombohedral B, O₂ molecules and N₂ molecules.", "Our list of phases has no other structure of this formula, so none was compared.", "In a crystal of molecules, the gap in r²SCAN+rVV10 was typically 35 to 45% narrower than by G₀W₀ in our tests."], "structure": {"cell": {"a": 8.817, "b": 6.277, "c": 12.893, "beta": 109.52}, "sites": [["C", "4e", 0.0713, 0.0873, 0.3881], ["C", "4e", 0.1231, 0.0392, 0.2997], ["C", "4e", 0.1236, 0.2283, 0.949], ["C", "4e", 0.2231, 0.1784, 0.2696], ["C", "4e", 0.2265, 0.0872, 0.9213], ["C", "4e", 0.273, 0.1345, 0.8297], ["C", "4e", 0.3707, 0.5195, 0.2946], ["H", "4e", -0.0114, 0.5194, 0.9084], ["H", "4e", 0.0845, 0.6069, 0.7537], ["H", "4e", 0.083, 0.1901, 0.0174], ["H", "4e", 0.2629, 0.1417, 0.2007], ["H", "4e", 0.3232, 0.7017, 0.1193], ["H", "4e", 0.4933, 0.6943, 0.8344], ["B", "4e", 0.2963, 0.6147, 0.488], ["O", "4e", 0.2667, 0.6706, 0.5801], ["O", "4e", 0.3997, 0.7419, 0.4536], ["O", "4e", 0.4013, 0.5016, 0.2062], ["N", "4e", 0.4271, 0.6903, 0.3572]], "relaxed_in": "r²SCAN+rVV10", "before_relaxation": {"source": "a measured one from the Crystallography Open Database", "space_group": "P2_1/c", "cell": {"a": 9.085, "b": 6.204, "c": 13.121, "beta": 107.79}, "sites": [["C", "4e", 0.0727, 0.0878, 0.3857], ["C", "4e", 0.1218, 0.0421, 0.2969], ["C", "4e", 0.1259, 0.2289, 0.947], ["C", "4e", 0.2211, 0.1819, 0.2672], ["C", "4e", 0.228, 0.087, 0.9196], ["C", "4e", 0.2725, 0.1325, 0.8285], ["C", "4e", 0.3713, 0.5225, 0.2944], ["H", "4e", 0.0026, 0.5067, 0.9042], ["H", "4e", 0.087, 0.5853, 0.7566], ["H", "4e", 0.0931, 0.1998, 0.0078], ["H", "4e", 0.2536, 0.152, 0.2063], ["H", "4e", 0.316, 0.717, 0.1146], ["H", "4e", 0.4867, 0.708, 0.8376], ["B", "4e", 0.2983, 0.6139, 0.4866], ["O", "4e", 0.268, 0.6682, 0.5775], ["O", "4e", 0.4014, 0.741, 0.4534], ["O", "4e", 0.4019, 0.5053, 0.2072], ["N", "4e", 0.4285, 0.6912, 0.3571]]}}, "values": {"formation_energy_eV_per_atom": -0.412, "energy_above_hull_meV_per_atom": 315, "cohesive_energy_eV_per_atom": 5.28, "band_gap_eV": 3.5, "gap_is_direct": true, "least_direct_gap_eV": 3.5, "density_g_per_cm3": 1.61, "volume_Å3_per_atom": 9.34, "magnetic_order": "none", "covalent_groups_of_non_metals_per_formula_unit": {"C7H6BNO3": 1}, "dimensions_of_bonding": 0, "is_polar": false, "nearest_neighbours_Å": {"H–O": 0.99, "H–N": 1.03, "C–H": 1.08, "C–O": 1.26, "B–O": 1.34, "O–N": 1.38, "C–C": 1.39}, "neighbours": {"C1, C2, C3 and C4": "1 H at 1.08 Å and 2 C at 1.39 to 1.40 Å (C–C–C 119 to 120°)", "C5": "2 C at 1.40 Å and 1 B at 1.54 Å", "C6": "3 C (2 at 1.40 and 1 at 1.46 Å)", "C7": "1 O at 1.26 Å, 1 N at 1.33 Å and 1 C at 1.46 Å", "H1, H2, H3 and H4": "1 C at 1.08 Å", "H5": "1 O at 0.99 Å, facing 1 O at 1.67 Å (O–H···O 168°)", "H6": "1 N at 1.03 Å, facing 1 O at 1.72 Å (N–H···O 178°)", "B": "2 O at 1.34 and 1.39 Å (118° apart) and 1 C at 1.54 Å", "O1": "1 H at 0.99 Å and 1 B at 1.34 Å", "O2": "1 N at 1.38 Å and 1 B at 1.39 Å (N–O–B 119°)", "O3": "1 C at 1.26 Å", "N": "1 H at 1.03 Å, 1 C at 1.33 Å and 1 O at 1.38 Å (C–N–O 126°)"}, "lowest_mixture_of_other_formulas": [{"formula": "C", "share_of_atoms": 0.389}, {"formula": "(NH4)2B4O5(OH)4·2H2O", "space_group": "P2_1", "share_of_atoms": 0.333, "formation_energy_eV_per_atom": -1.398}, {"formula": "NH3·H2O", "space_group": "Pbca", "share_of_atoms": 0.212, "formation_energy_eV_per_atom": -0.675}, {"formula": "NH4B3O5", "space_group": "C2/c", "share_of_atoms": 0.066, "formation_energy_eV_per_atom": -1.793, "structure_is_from": "the Materials Project"}], "energy_above_that_mixture_meV_per_atom": 315}, "measured": ["Measured at 90 K: a = 9.085 Å, b = 6.204 Å, c = 13.121 Å and β = 107.79° (Sarina et al., Acta Crystallographica C, 2013; COD 2018780). The relaxed volume is 4.5% smaller. In the measured cell, the relaxed fractional coordinates put every atom but H within 0.05 Å of its measured place, and every H within 0.19 Å. A measured place of H is often rough, above all where it was found with X-rays, which hardly see H and put it too near the atom that it is bonded to."], "notes_on_the_results": {"notes": ["DFT reaches this structure both by itself and after a learned potential has taken the relaxation's first steps. No distortion of lower symmetry was looked for, except any that an order of spins or orbitals brings, so the crystal may be unstable against one.", "The strongest bonds, judged by their lengths, form separate C₇H₆BO₃N groups, and the shortest contact between those is H–O at 1.67 Å. Between atoms other than H it is O–O at 2.65 Å.", "No moments survive from a start with parallel spins.", "The band gap is direct, at a point near k = (0, 0.31, 0). Here k is in the reciprocal axes of the conventional cell."]}, "run_times": {"relaxation_and_ground_state": ["The learned potential PET-MAD, first guess at the structure, which DFT may not use (72 atoms): 22 s on 4 vCPUs (Intel Xeon).", "r²SCAN+rVV10 single point, 2 runs (72 atoms, spin-polarised): 13 s (12 k-points) and 17 s (18 k-points) on 16 vCPUs.", "r²SCAN+rVV10 relaxation, 5 runs (72 atoms): from 12 s (18 k-points, 2 steps) to 20 s (12 k-points, 13 steps) on 16 vCPUs (AMD EPYC), summing to 83 s.", "r²SCAN+rVV10 single point with band energies, 3 runs (72 atoms, 18 k-points): from 8 s (bands at 10 k-points) to 26 s (bands at 55 k-points) on 16 vCPUs, summing to 47 s.", "Together these used 44 vCPU-minutes."]}}